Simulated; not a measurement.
{"formula": "Mn4Ni15Sb", "space_group": "P4/mmm", "property": "Bader charges", "method": {"name": "r²SCAN, with Bader's analysis of the density", "program": "our DFT code", "known_error": "In our tests on over 100 crystals, our DFT code's and VASP's mean charges of an element differed by 0.01 e in the median, and by about 0.3 e at most, in perchlorates, where our DFT code's match a calculation with all the electrons."}, "notes": ["Sites are numbered by element in the order of the structure's list, and are given only where an element's atoms differ by 0.05 e or more.", "A Bader charge is not an oxidation state: in a salt it's usually smaller, and in an alloy it also counts how the atoms share the space.", "Our own script averages the atoms' charges, and gives any maximum of the density on a bond between two like atoms of a non-metal or metalloid to those atoms.", "Electrons between the atoms, as in an electride, count as an atom's unless the density has a maximum there.", "The values leave out spin–orbit coupling.", "The remaining notes are on the crystal's structure and ground state.", "r²SCAN can give a metal moments that are too large, or that the real one lacks, and can choose the wrong order."], "caution": "The crystal's structure or ground state is in some doubt; see the notes after the results.", "structure": {"cell": {"a": 3.59, "c": 17.797}, "sites": [["Mn", "2g", 0, 0, 0.206], ["Mn", "2g", 0, 0, 0.4018], ["Ni", "1c", 0.5, 0.5, 0], ["Ni", "2e", 0, 0.5, 0.5], ["Ni", "2h", 0.5, 0.5, 0.2041], ["Ni", "2h", 0.5, 0.5, 0.4017], ["Ni", "4i", 0, 0.5, 0.1068], ["Ni", "4i", 0, 0.5, 0.3034], ["Sb", "1a", 0, 0, 0]], "relaxed_in": "r²SCAN", "starting_structure": "a calculated one from the Alexandria database"}, "values": {"mean_charges_e": {"Mn": 0.68, "Ni": -0.2, "Sb": 0.32}, "charges_of_unlike_sites_e": {"Ni1": -0.17, "Ni2": -0.23, "Ni3": -0.19, "Ni4": -0.21, "Ni5": -0.17, "Ni6": -0.23}, "mean_basin_volumes_Å3": {"Mn": 10.1, "Ni": 11.5, "Sb": 15.8}}, "ground_state": {"method": "r²SCAN", "program": "our DFT code", "energy_above_hull_meV_per_atom": 10, "magnetic_order": "ferromagnetic", "kind_of_order_is_decided_in_this_method": false}, "notes_on_the_results": {"notes": ["The remaining notes are on the crystal's structure and ground state.", "The magnetic order is undecided, since the lowest states are too close to rank with confidence."]}, "run_times": {"this_property": ["Our DFT code, r²SCAN single point with Bader charges (20 atoms, 968 k-points, spin-polarised): 3.4 min on 16 vCPUs (Intel Xeon)."]}}